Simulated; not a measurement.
{"formula": "Sc2V2O7", "space_group": "P-1", "property": "surface energy and band edges", "of": {"face": "(0 1 0)", "termination": "O, with O at 0.32 Å, Sc at 0.50 Å, V at 0.65 Å, O at 0.80 Å and O at 1.12 Å beneath it as cut"}, "method": {"name": "r²SCAN+U (U = 1 eV on V) on a slab, with HSE06 for the band edges that are marked so", "program": "dft", "known_error": "Magnets with a gap are untested, and on ten faces of other crystals ionisation energies were on average 0.8 eV too low in r²SCAN and 0.4 eV off in HSE06, and up to 1.7 and 1.1 too low. No slab in those tests had a U."}, "notes": ["The slab was started in the crystal's magnetic order, and no other was tried at the face.", "The moments are sizes, for each element's outermost atoms, however deep those lie. Each is within a sphere whose radius is about 0.4 of its atom's shortest bond, so a change in that bond at the face changes the value by that alone.", "The cut breaks 4.8 Sc–O (2.04 Å) and 4.8 V–O (1.88 Å) bonds per nm², for the two new faces together.", "The slab is bare and stoichiometric. A learned potential (PET-OMat) chose its cut and starting positions, from which r²SCAN+U relaxed it, with its middle held. A reconstruction may have been missed.", "The remaining notes are on the crystal's structure and ground state.", "The crystal's structure is within 0.1 Å of space group C2/m.", "r²SCAN+U can choose the wrong magnetic order, or give one to a crystal that really has none.", "A U can give moments to a compound with one d electron that really has none, as it does the metal SrVO₃, and VO₂, whose ions really pair.", "With a U, an order of the d orbitals can distort a crystal far more than it really does."], "caution": "Some of these results are doubtful; see the notes after them.", "structure": {"cell": {"a": 5.447, "b": 7.076, "c": 7.827, "alpha": 86.2, "beta": 80.23, "gamma": 70.53}, "sites": [["Sc", "2i", 0.1848, 0.3424, 0.3426], ["Sc", "2i", 0.1885, 0.8442, 0.844], ["V", "2i", 0.2446, 0.8229, 0.4329], ["V", "2i", 0.2501, 0.3244, 0.9248], ["O", "2i", 0.0671, 0.0802, 0.3502], ["O", "2i", 0.0769, 0.5773, 0.8485], ["O", "2i", 0.0999, 0.6301, 0.4247], ["O", "2i", 0.1058, 0.1284, 0.9308], ["O", "2i", 0.44, 0.2981, 0.0982], ["O", "2i", 0.446, 0.8003, 0.5975], ["O", "2i", 0.4974, 0.7522, 0.2502]], "relaxed_in": "r²SCAN+U (U = 1 eV on V)", "starting_structure": "a calculated one from the Materials Project", "slab": {"atoms": 132, "thickness_A": 20.0, "surface_cell": {"a": 8.74, "b": 10.27, "gamma": 110.6}}}, "values": {"surface_energy_J_per_m2": 0.98, "ionisation_energy_eV": 4.63, "electron_affinity_eV": 3.91, "ionisation_energy_hse06_eV": 5.51, "electron_affinity_hse06_eV": 3.25, "gap_at_face_eV": 0.72, "tensile_surface_stress_averaged_over_directions_N_per_m": 0.4, "outer_atoms_move_out_from_slab_middle_A": {"O": -0.11}, "moment_within_spheres_of_topmost_atoms_μB": {"V": 0.76}, "their_moment_within_spheres_in_the_crystal_μB": {"V": 0.83}}, "ground_state": {"method": "r²SCAN+U", "program": "dft", "energy_above_hull_meV_per_atom": 17, "magnetic_order": "ferromagnetic", "kind_of_order_is_decided_in_this_method": false}, "notes_on_the_results": {"notes": ["In HSE06 the crystal and the slab may have their open shells in different states, so its band edges are less sure.", "In the slab's middle, the orbitals that have a U started from the crystal's own filling. Near its faces they went on from a thinner slab's, which had started from that too. The free atoms were slightly shaken. Some or all of the outer V ions ended in another filling than the crystal's. The outer ions' other fillings weren't searched, and one may lie lower.", "Another cut of this face, which the learned potential puts about as low or lower, wasn't calculated to the end or failed a check.", "The remaining notes are on the crystal's structure and ground state.", "The crystal's relaxation began in space group C2/m with 11 atoms in the primitive cell, and didn't keep that symmetry.", "Learned potentials relaxed some other structures of this formula and put them higher, and DFT didn't calculate them, so one may still be lower."]}, "run_times": {"this_property": ["The learned potential PET-OMat, first guess at the structure, which DFT may not use (44 atoms): 13 s on 4 vCPUs (AMD EPYC).", "The learned potential PET-OMat, screening and relaxations of candidate slabs, 5 runs: from 10 s (at most 96 atoms) to 17 min (at most 200 atoms, 10 faces) on 16 vCPUs (AMD EPYC), summing to 26 min.", "r²SCAN+U relaxation in a fixed cell, 8 runs (spin-polarised): from 3.4 min (44 atoms, 56 k-points, 7 steps) to 29 min (88 atoms, 9 k-points, cell with vacuum, 21 steps) on 16 vCPUs (AMD EPYC), summing to 88 min.", "r²SCAN+U relaxation in a fixed cell, 5 runs (spin-polarised, cell with vacuum): from 6.8 min (132 atoms, 8 k-points, 9 steps) to 14 min (176 atoms, 8 k-points, 7 steps) on 32 vCPUs (AMD EPYC), summing to 53 min.", "r²SCAN+U single point, 19 runs (spin-polarised): from 43 s (44 atoms, 60 k-points) to 13 min (132 atoms, 12 k-points, cell with vacuum) on 16 vCPUs, summing to 88 min.", "r²SCAN+U single point with band energies, 6 runs (spin-polarised): from 12 s (22 atoms, 30 k-points, bands at 1 k-point) to 20 min (176 atoms, 8 k-points, bands at 17 k-points, cell with vacuum) on 16 vCPUs (AMD EPYC), summing to 57 min.", "HSE06 single point with band energies (22 atoms, 30 k-points, bands at 5 k-points, spin-polarised): 89 s on 16 vCPUs (AMD EPYC).", "HSE06 single point, 2 runs (88 atoms, spin-polarised, cell with vacuum): 2.2 h (4 k-points) and 2.8 h (6 k-points) on 32 vCPUs (AMD EPYC).", "HSE06 single point, out of memory, 2 runs (132 atoms, 6 k-points, spin-polarised, cell with vacuum): 73 to 93 s each on 16 vCPUs (AMD EPYC).", "Together these used 258 vCPU-hours.", "These runs were for 6 cuts of its faces together."]}}